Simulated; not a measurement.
{"series": "Guests making the same hops into vacancies of amorphous Ta₃₆Si₁₄N₅₀, in which only the guest changes", "guest": "Rh", "host": "amorphous Ta₃₆Si₁₄N₅₀", "what": "One Rh atom on a site of Ta, hopping into a vacancy of that site's element beside it. A real glass needn't diffuse by vacancies, which can close up, above all when it's warm.", "method": "Plane-wave PAW DFT in our DFT code, in neutral cells at the host's own lattice, with a Gaussian smearing of 0.1 eV and no vibrational terms. r²SCAN relaxed the atoms to about 0.025 eV/Å, and ran climbing-image elastic bands to 0.06, at the one k-point (¼, ¼, ¼) and without the program's default test that a top has only one unstable direction. Its energies are single points with a search for lower electronic states, on a shifted 2×2×2 mesh, with a smooth cutoff centred on 510 eV, and are extrapolated to no smearing. PBEsol and RPBE have the same structures, scaled to the host's volume in that functional, with no relaxation or search of their own, so a very low barrier can come out negative. They start from r²SCAN's state, or for a foreign guest from V to Ni afresh, with a moment on it.", "search": "The learned potential PET-MAD-S 1.6 tried 24 random vacancies, each with up to three of its nearest like atoms. 20 stayed open at both ends of a hop with a barrier, and each took its easiest such hop. r²SCAN ran 12 of them for the host's own atom, and these are among those that it confirmed. So they aren't a fair sample of all its sites, and probably favour that atom over a guest. A guest starts from that atom's band. The potential also relaxed three bowed paths for it, and r²SCAN ran the lowest that went another way, if that was about as low. Other neighbours' hops, and the vacancy's way back round the guest, weren't tried.", "definitions": "The substitution energy is that of exchanging a host atom for the guest, with both elements as reservoirs. It and the binding count from any lower state to which the host relaxed once its atom was put back (host_settled_by_eV). A vacancy's formation energy is against its own element too. The binding is positive where the guest makes the vacancy cheaper to form. The barrier is the path's top over its start. The activation over the host's own atom is the guest's barrier, less that atom's on the same hop and less the binding. An element's reference is its crystal, relaxed in each functional: face-centred cubic Rh; body-centred cubic Ta. A rate is (kT/h) exp(−barrier/kT), with that prefactor assumed, for a guest that is already at the start. It ignores the hop back, and so is no rate of diffusion. Neighbours lie within 0.45 Å of the sum of the two covalent radii. Charges and volumes are Bader's, and are null where the program warned of unstable basins at or beside the guest, and for Be, whose charges proved erratic. Moments are Hirshfeld's, and in a host that is otherwise no magnet a small one on the cell alone may be an artefact. atoms_near lists those within 3.6 Å of the guest, by their x, y and z from it in Å. band is at the one k-point, and gives each image's distance of the guest from its start in Å, and its energy in eV. Of the other bands, an unfinished one was usually stopped as too high, so its top is no saddle, and one to no well ends under 0.05 eV below its top. band's_warnings are the program's own codes. estimated_change_at_a_relaxed_volume_eV comes from the pressures and the bulk modulus, and isn't included in any value.", "lab_check": "This sort of host hasn't been checked. In metallic glasses, changes between guests in the main method's mean activation over the host's own atom missed those in measured activation energies of diffusion by 105% of their size.", "known_errors": "Sites differ, and one guest's barriers in one host scatter by a median 60% of their mean. A missed path leaves a barrier too high. Twice as many bowed paths from another seed moved 48 barriers by a mean of 0.000 eV (0.0% of their mean size). Going from the one k-point to the mesh moved 1309 barriers of voids and vacancies by a mean of 0.05 eV (5% of their mean size), and a 3×3×3 mesh then moved 16 voids' barriers by a mean of 0.02 eV (1% of their mean size). VASP's r²SCAN, on the same structures, differed from 23 barriers by a mean of 0.005 eV (0.5% of their mean size). The test of a top's order left 13 voids' barriers unchanged, 12 of them in metallic glasses. Three more, in trial cells of nitrides, gave no comparison, as the repeat found a lower start. No larger cell was tried.", "the_host": {"cells": "3 periodic cells with no surface, chosen from four or five for a low energy and no strong Bragg peak, though so small a cell can be partly ordered or demixed. Learned potentials quenched them from the melt (NEP89, under 1 GPa, at about 500 K/ps; PET-MAD-S 1.6 at about 200 K/ps), with springs to keep hot anions from pairing. The learned PET-MAD-S 1.6 annealed each briefly and kept whichever of 320 or more local disturbances, swaps of unlike atoms among them, lowered it, and r²SCAN relaxed it to about zero stress. Such a glass can still settle further, and a deposited film can be more porous, less pure or crystalline.", "atoms_in_a_cell": {"N": 56, "Si": 16, "Ta": 40}, "in_r²SCAN_without_spin": {"density_g_cm3": 10.23, "one_cell's_rough_bulk_modulus_GPa": 190, "states_at_the_Fermi_level_per_eV_and_atom": 0.2}}, "over_the_hops": {"on_Ta_sites": {"substitution_energy_eV": {"count": 1, "mean": {"PBEsol": 1.2, "RPBE": 1.07}, "methods'_agreement_beyond_0.05_eV": {"on_each_member's_sign": {"agree": 1, "disagree": 0}}}, "binding_to_the_vacancy_eV": null, "barrier_eV": {"count": 1, "mean": {"r²SCAN": 1.56, "PBEsol": 1.29, "RPBE": 1.52}, "methods'_agreement_beyond_0.05_eV": {"on_each_member's_sign": {"agree": 1, "disagree": 0}}}, "activation_over_the_host's_own_atom_eV": null}}, "hops": [{"hop": 1, "cell": 2, "between_sites_of": "Ta", "no_binding": "The guest's places with and without the vacancy are 2.1 Å apart, so the difference between two sites would count as binding.", "doubts": ["At the start, the guest lies over 1 Å from its place in the hop of the host's own atom."], "barrier_eV": {"r²SCAN": 1.56, "PBEsol": 1.29, "RPBE": 1.52}, "end_over_start_eV": {"r²SCAN": 1.35, "PBEsol": 1.01, "RPBE": 1.35}, "substitution_energy_eV": {"PBEsol": 1.2, "RPBE": 1.07}, "barrier_of_the_host's_own_atom_eV": {"r²SCAN": 1.01, "PBEsol": 0.99, "RPBE": 1.01}, "vacancy's_formation_energy_with_no_guest_eV": {"r²SCAN": 2.25, "PBEsol": 2.56, "RPBE": 1.8}, "log10_of_the_hop's_rate_per_s": {"100 °C": {"r²SCAN": -8.1, "PBEsol": -4.5, "RPBE": -7.7, "spread": 3.6}, "400 °C": {"r²SCAN": 1.5, "PBEsol": 3.5, "RPBE": 1.7, "spread": 2.0}}, "in_r²SCAN": {"with_no_vacancy": {"distance_from_the_site_Å": 0.2, "neighbours": {"N": {"count": 5, "shortest_Å": 2.09, "mean_Å": 2.16}, "Ta": {"count": 7, "shortest_Å": 2.68, "mean_Å": 3.01}}, "charge_e": 0.42, "volume_Å³": 13.5, "moment_μB": 0.0}, "at_the_start": {"neighbours": {"N": {"count": 3, "shortest_Å": 2.06, "mean_Å": 2.15}, "Si": {"count": 1, "shortest_Å": 2.87, "mean_Å": 2.87}, "Ta": {"count": 5, "shortest_Å": 2.44, "mean_Å": 2.92}}, "charge_e": null, "moment_μB": 0.0, "atoms_near": "N -0.04 -0.61 -1.97; N -0.44 1.72 1.23; N 0.42 -1.98 0.95; Ta -2.09 1.24 0.03; Ta -1.55 -1.82 1.29; N 2.63 -0.80 0.10; Si 1.80 -2.24 -0.08; Ta -1.70 -1.62 -1.73; Ta -1.03 0.97 -2.90; Ta -1.33 0.89 2.90; Si -0.28 3.29 0.40; N 0.43 2.26 -2.72"}, "at_the_top": {"neighbours": {"N": {"count": 5, "shortest_Å": 2.07, "mean_Å": 2.19}, "Si": {"count": 2, "shortest_Å": 2.8, "mean_Å": 2.87}, "Ta": {"count": 4, "shortest_Å": 2.87, "mean_Å": 3.11}}, "charge_e": 0.72, "volume_Å³": 16.1, "moment_μB": 0.7, "cell's_moment_μB": 0.8, "moment's_size_in_each_method_μB": {"r²SCAN": 0.7, "PBEsol": 0.0, "RPBE": 0.0}, "atoms_near": "N -0.46 -2.00 -0.27; N 1.62 -0.78 -1.04; N -1.06 1.78 -0.22; N -0.16 0.40 2.09; N 2.10 1.31 0.73; Si 0.91 -2.30 -1.30; Ta -2.09 0.86 1.77; Si 1.25 1.39 2.27; Ta -2.67 1.10 -1.12; Ta -2.52 -1.88 0.07; N -2.19 -1.22 2.05; Ta 3.28 0.00 -0.51; N -0.95 -0.66 -3.11"}, "moving_most_across_the_top": "the guest", "at_the_end": {"neighbours": {"N": {"count": 5, "shortest_Å": 1.94, "mean_Å": 2.14}, "Si": {"count": 2, "shortest_Å": 2.74, "mean_Å": 2.75}, "Ta": {"count": 6, "shortest_Å": 3.01, "mean_Å": 3.37}}, "charge_e": 0.79, "volume_Å³": 16.3, "moment_μB": 0.0}, "jump_Å": 1.81, "neighbours_left_behind": 3, "other_atoms_that_moved_over_1_Å": [], "band": [[0.0, 0.0], [0.4, 0.04], [0.7, 0.06], [0.8, 0.24], [0.8, 0.7], [0.9, 0.99], [1.1, 1.08], [1.5, 1.49], [1.8, 1.31]], "other_bands'_tops_eV": ["1.54"], "moved_with_spin": false, "rise_in_the_cell's_pressure_from_start_to_top_GPa": -0.95, "estimated_change_at_a_relaxed_volume_eV": {"barrier": 0.01}}}], "run_times": ["r²SCAN relaxations and elastic bands in our DFT code, for a hop into a vacancy, 2 runs (111 atoms): 35 to 205 s each on one H200.", "searches for lower electronic states, and single points in r²SCAN, PBEsol and RPBE, in our DFT code, 5 runs (111 to 112 atoms): 38 to 131 s each on one H200.", "a search for paths on the learned potential PET-MAD-S 1.6 (111 atoms): 1,134 s on 4 vCPUs (AMD EPYC).", "r²SCAN relaxations in our DFT code, of a guest on the host's site (112 atoms): 359 s on 8 vCPUs (Intel Xeon).", "r²SCAN relaxation of an element's crystal in our DFT code, 2 runs (1 atoms): 9 to 11 s each on 8 vCPUs (AMD EPYC).", "PBEsol relaxation of an element's crystal in our DFT code, 2 runs (1 atoms): 7 to 8 s each on 8 vCPUs (AMD EPYC).", "RPBE relaxation of an element's crystal in our DFT code, 2 runs (1 atoms): 9 s each on 8 vCPUs (AMD EPYC).", "searches for lower electronic states, and single points in r²SCAN, PBEsol and RPBE, in our DFT code (112 atoms): 43 s on one H100."]}